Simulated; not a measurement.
{"material": "amorphous Zr₅₅Zn₄₀Co₅", "nominal_atomic_percent": {"Co": 5.0, "Zn": 40.0, "Zr": 55.0}, "how_its_cells_were_made": "The learned potential PET-OMat-S 1.0 cooled 6 melts of about 100 atoms (starting temperature 1700 to 1900 K) at 13 to 15 K/ps, with its pressure corrected to DFT's, to 45% of their starting temperature, and then to 300 K in a few ps. VASP, in r²SCAN at one k-point, with collinear spin from a ferromagnetic start, then relaxed each glass's atoms and volume at 0 K. So fast a quench leaves more disorder than a real glass has, and the composition may really crystallise or unmix.", "cell": "Number 3 of 6. One cell's values scatter about the glass's.", "atoms_in_the_cell": {"Co": 4, "Zn": 40, "Zr": 55}, "structure": {"method": "A learned potential's quench, relaxed in r²SCAN by VASP.", "cubic_cell_side_angstrom": 12.35, "positions_angstrom": {"Co": [[2.4, 5.58, 7.58], [4.23, 0.34, 8.85], [1.9, 4.05, 2.58], [8.38, 5.09, 2.62]], "Zn": [[7.51, 7.29, 5.86], [1.08, 6.89, 11.58], [6.99, 3.47, 6.04], [5.63, 8.25, 7.64], [11.03, 1.58, 0.71], [1.15, 9.92, 7.49], [11.21, 1.05, 3.11], [1.01, 1.79, 1.56], [11.45, 5.55, 0.24], [11.88, 2.23, 8.51], [0.87, 3.7, 6.86], [6.31, 1.09, 2.67], [10.26, 7.19, 6.23], [6.85, 9.75, 9.43], [0.49, 9.16, 2.27], [4.11, 4.88, 1.92], [7.0, 10.2, 6.7], [9.22, 6.74, 0.87], [3.29, 3.48, 6.63], [6.38, 3.44, 1.9], [10.48, 7.14, 8.86], [8.37, 8.31, 8.07], [2.55, 10.26, 5.14], [2.58, 12.05, 0.48], [9.32, 0.01, 4.58], [6.61, 4.4, 10.59], [11.56, 11.49, 5.51], [9.1, 9.54, 1.56], [9.35, 10.57, 9.35], [2.43, 8.04, 3.87], [10.73, 9.47, 7.39], [4.69, 7.25, 2.52], [5.25, 11.92, 0.97], [9.08, 11.61, 7.05], [10.87, 10.56, 3.09], [0.3, 7.34, 7.56], [4.26, 1.22, 6.63], [11.41, 8.15, 0.36], [4.71, 3.89, 12.07], [8.44, 2.96, 9.84]], "Zr": [[1.13, 11.79, 3.1], [2.26, 2.49, 9.01], [7.59, 11.11, 11.78], [6.9, 0.16, 9.04], [9.45, 4.82, 5.11], [3.19, 5.41, 4.48], [6.75, 10.75, 3.18], [10.64, 7.17, 3.15], [4.83, 2.83, 4.42], [11.14, 3.29, 10.92], [11.62, 11.98, 8.35], [11.38, 11.0, 0.22], [8.96, 8.46, 11.1], [12.01, 9.17, 9.99], [0.21, 5.71, 5.07], [11.54, 3.93, 2.65], [0.58, 5.28, 9.47], [5.24, 8.78, 4.84], [4.04, 12.29, 4.05], [2.76, 8.1, 9.52], [6.61, 5.9, 0.62], [10.66, 4.58, 7.76], [1.77, 3.98, 12.22], [4.14, 1.36, 10.98], [2.88, 7.86, 6.59], [9.17, 5.56, 10.62], [6.38, 5.36, 4.04], [3.76, 5.01, 9.7], [0.66, 1.01, 11.14], [5.02, 5.64, 6.87], [6.89, 1.7, 11.98], [9.7, 0.61, 10.78], [6.08, 7.16, 10.13], [8.46, 2.55, 3.69], [11.3, 2.12, 5.62], [3.58, 9.91, 2.21], [4.63, 10.47, 10.89], [1.83, 9.48, 12.15], [1.21, 6.42, 2.04], [3.74, 6.95, 12.19], [8.94, 0.11, 1.75], [1.69, 2.42, 4.31], [5.75, 2.76, 8.47], [7.56, 7.73, 3.03], [6.79, 0.43, 5.73], [1.64, 0.29, 6.52], [9.11, 9.51, 4.96], [0.01, 8.85, 5.04], [2.1, 11.34, 9.66], [9.05, 3.71, 0.71], [7.75, 5.43, 8.0], [4.32, 10.74, 7.45], [6.18, 8.83, 0.5], [8.96, 2.07, 7.33], [3.74, 2.03, 1.69]]}}, "density": {"method": "The volume that VASP's r²SCAN gave after the learned potential's quench.", "known_error": "Against 31 measured amorphous metals it was 3% high on average, and its root-mean-square error in a change was 9%.", "g_per_cm3": 6.94}}